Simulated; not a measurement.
{"material": "amorphous SiO₂/largely crystalline HfO₂ with an oxide layer of 75% Sr and 25% Li", "family": "dipole layers between amorphous silica and largely crystalline hafnia", "design": {"dopant": "Sr", "codopant": "Li", "share": 25}, "added_cations_1e14_per_cm2": {"Li": 1.81, "Sr": 5.44}, "method": "Learned potentials made this structure. NEP89 quenched the two films, and PET-MAD relaxed them, and then, with every mass set to 25 u, melted the middle of the stack at 5000 K, held it at 3200 K for 4.5 ps, cooled it to 1400 K in 9 ps and then to 100 K, and relaxed it. r²SCAN at 500 eV (PAW, Γ point, dipole correction) then relaxed it for up to 12 steps, towards 0.12 eV/Å. Atoms tagged 0 stayed where the potentials put them, and those tagged 2 moved as one body. The undoped stacks' and crystalline oxides' values were calculated beforehand in the DFT code, with the same PAW files. A threshold shift is the vacuum step of a blank, which is the same stack with a layer of HfO₂, less this stack's.", "check_against_measurements": "This method missed its check: for six elements, differences between mean shifts were 0.32 V off, where 0.25 was allowed and predicting no change gives 0.44. That supports a large change's direction, and not its size. The other quantities are unchecked. No measured shift was compared for Li. Measured with Sr alone, in other stacks: the most negative of five caps of unknown dose (Kirsch et al., Applied Physics Letters, 2008), whose shifts were 0.25 to 0.6 V in size (Sivasubramani et al., VLSI Symposium 2007).", "limits": "There is no silicon channel, gate metal or fixed charge, and the layer was put at the interface by hand. The potentials have no explicit long-range electrostatics. PET-MAD's energies favour large dipoles more than r²SCAN's do, so it probably exaggerates differences between layers. The slab's free faces can set its gap. The melt's height is fixed by an assumed volume for each oxide, which the added thickness mostly repeats.", "note": "This is one small glass. Its step scatters from glass to glass by 0.6 to 1.2 V, depending on the layer, so only the mean of many is a prediction. A state's shares are as the DFT code divides it among the atoms, and another division would give other shares.", "zero_of_the_shifts": "The blank only adds HfO₂ to HfO₂, which should shift nothing, yet its vacuum step lies 0.26 ± 0.05 V from that of the stack with no layer, for an unknown cause. So the zero of these shifts is unsure by about that much, and those from the blank were mostly more negative than the measured ones.", "threshold_shift_of_all_cells_V": {"mean": -1.219, "standard_error": 0.075, "cells": 128, "mean_from_the_stack_with_no_layer": -0.954}, "r2SCAN": {"vacuum_step_hafnia_less_silica_eV": 1.748, "slab_gap_eV": 1.704, "highest_filled_state_shares": {"O": 0.94, "Si": 0.0, "Hf": 0.04, "Sr": 0.01, "Li": 0.01}, "lowest_empty_state_shares": {"O": 0.56, "Si": 0.43, "Hf": 0.0, "Sr": 0.01, "Li": 0.0}, "threshold_shift_V": -3.13, "largest_force_left_eV_per_angstrom": 0.119, "dopants": {"Li": {"effective_coordination_number": 3.42, "oxygen_bond_angstrom": 1.943, "share_of_its_oxygens_on_Si": 0.11, "share_of_its_oxygens_on_Hf": 0.89}, "Sr": {"effective_coordination_number": 4.92, "oxygen_bond_angstrom": 2.487, "share_of_its_oxygens_on_Si": 0.41, "share_of_its_oxygens_on_Hf": 0.59}}, "Si_O_Si_bridges": 44, "oxygens_on_one_Si": 7, "O_O_bonds": 0}, "structure_from_the_learned_potentials": {"cell_angstrom": [10.5, 10.5, 29.0], "elements": "O O O O O O O O Si O Si O O O Si O Si O O Si O Si O O Si Si Si O O O Si O O O Si O Si O O O Si O O O O O O O O Si Si Si Si O Si O O O O Si O O Si O Si O Si O O O Si Si Hf O O Hf Hf O O O O Hf O O O O O Hf O Hf O O O O Hf O O Hf O Hf O Hf O O O O O O Hf O O O O Hf Hf Hf O Hf O O Hf O O O Hf O Hf O O O Hf Hf O O Hf O Hf O O O Hf O Hf O Sr O Li O Li Sr O Sr O O Sr Sr Sr O O", "tags": "001010101101101100101000000111100101010101101000101000101111001110101011212122221212212111121121211212122211222212112122112122122122112111121211111111111111111", "positions_angstrom": [[5.346, 7.885, 5.671], [6.791, 5.822, 6.072], [7.407, 1.059, 13.092], [0.037, 2.566, 6.887], [6.474, 3.589, 13.129], [3.437, 4.273, 8.306], [8.434, 4.926, 10.577], [1.665, 0.792, 5.919], [3.542, 9.031, 11.319], [7.058, 2.182, 10.696], [1.586, 2.216, 6.681], [4.069, 4.208, 14.503], [0.401, 9.377, 10.687], [2.336, 8.826, 7.417], [7.411, 0.833, 9.753], [1.674, 3.479, 10.046], [7.77, 0.373, 6.52], [4.191, 5.452, 6.047], [6.146, 3.641, 15.983], [1.474, 7.513, 7.894], [5.015, 1.577, 12.386], [8.383, 5.905, 6.341], [7.542, 0.557, 8.115], [5.347, 9.317, 7.867], [9.937, 8.491, 6.131], [5.214, 8.133, 8.982], [2.143, 9.734, 6.056], [0.421, 4.186, 12.259], [6.376, 7.851, 10.132], [3.889, 8.489, 9.824], [10.099, 0.169, 11.246], [5.153, 6.782, 8.067], [8.458, 3.424, 8.206], [2.485, 2.435, 12.318], [2.932, 2.97, 9.121], [3.11, 0.084, 11.334], [5.375, 6.476, 6.47], [7.524, 8.937, 12.3], [8.534, 5.994, 7.966], [2.306, 8.148, 11.85], [9.028, 3.075, 6.708], [8.027, 9.601, 14.818], [0.022, 6.837, 11.632], [8.937, 9.77, 6.22], [9.25, 5.792, 13.689], [9.098, 7.178, 5.594], [3.725, 9.862, 5.615], [1.899, 6.135, 7.114], [8.822, 0.29, 10.284], [8.52, 4.809, 9.076], [6.303, 9.04, 11.274], [2.922, 4.879, 6.875], [5.168, 9.394, 6.239], [10.449, 7.977, 7.585], [8.123, 10.114, 13.347], [0.84, 8.941, 5.352], [6.238, 10.356, 10.344], [0.285, 1.624, 11.279], [9.671, 10.282, 12.782], [1.156, 2.988, 11.508], [6.382, 10.398, 5.806], [2.355, 1.893, 8.067], [1.001, 7.868, 10.893], [3.994, 2.28, 10.109], [6.516, 2.182, 12.305], [8.192, 1.866, 6.012], [3.661, 1.589, 11.558], [2.261, 3.598, 6.083], [1.49, 7.25, 9.482], [8.988, 4.465, 5.856], [0.153, 5.715, 12.905], [5.654, 4.351, 14.605], [3.993, 2.348, 23.223], [9.413, 4.036, 19.742], [2.704, 4.101, 23.593], [3.031, 9.848, 16.378], [1.328, 4.099, 22.123], [0.205, 9.35, 21.826], [7.985, 5.843, 21.632], [7.98, 9.344, 21.632], [6.222, 5.864, 14.5], [3.99, 9.348, 23.224], [1.303, 6.206, 13.861], [5.458, 5.848, 21.825], [5.144, 7.598, 23.644], [6.824, 4.23, 19.911], [2.732, 9.348, 21.64], [5.914, 4.146, 18.001], [4.445, 5.794, 18.054], [0.422, 4.044, 18.028], [6.909, 2.329, 18.098], [7.95, 7.596, 23.584], [6.911, 0.542, 20.044], [2.896, 8.465, 15.086], [1.327, 7.6, 22.125], [6.956, 8.949, 17.781], [2.699, 0.598, 23.595], [3.039, 9.317, 19.561], [1.59, 7.578, 19.994], [3.995, 5.848, 23.221], [9.321, 7.612, 19.612], [6.579, 4.099, 22.118], [4.022, 0.561, 19.451], [10.39, 7.6, 23.648], [5.146, 4.098, 23.646], [2.702, 7.601, 23.596], [4.395, 3.243, 18.886], [1.776, 4.151, 19.847], [9.238, 9.348, 23.216], [2.735, 5.852, 21.64], [0.208, 2.35, 21.827], [5.454, 9.35, 21.828], [0.965, 4.236, 16.16], [9.24, 2.349, 23.216], [5.585, 7.543, 18.48], [0.355, 0.563, 18.09], [5.141, 0.599, 23.648], [2.862, 2.206, 19.54], [7.948, 0.6, 23.581], [10.388, 0.599, 23.645], [0.239, 7.611, 18.091], [1.707, 9.29, 18.034], [7.951, 4.101, 23.594], [6.834, 7.61, 20.043], [6.571, 0.6, 22.116], [7.982, 2.357, 21.633], [8.177, 9.384, 19.418], [0.211, 5.851, 21.832], [10.393, 4.097, 23.647], [1.504, 0.547, 19.949], [1.325, 0.599, 22.123], [9.24, 5.847, 23.219], [9.394, 0.578, 19.65], [9.619, 9.432, 17.846], [6.574, 7.6, 22.115], [4.149, 7.598, 19.939], [2.891, 5.975, 19.494], [4.236, 8.913, 17.777], [1.739, 6.114, 17.914], [2.733, 2.346, 21.641], [8.343, 5.781, 19.512], [5.456, 2.35, 21.827], [8.346, 2.292, 19.496], [9.738, 2.326, 17.84], [2.437, 2.493, 15.36], [4.203, 0.791, 15.803], [5.562, 1.53, 19.306], [1.222, 0.304, 16.036], [0.017, 5.669, 15.422], [7.316, 5.972, 12.429], [10.391, 7.466, 16.132], [0.664, 8.773, 14.407], [6.991, 5.989, 17.9], [9.67, 5.726, 17.918], [7.978, 7.283, 15.946], [2.902, 6.086, 15.648], [6.503, 0.674, 16.34], [1.784, 2.245, 17.899], [4.94, 8.856, 12.134]]}, "structure_after_r2SCAN": {"cell_angstrom": [10.5, 10.5, 29.0], "elements": "O O O O O O O O Si O Si O O O Si O Si O O Si O Si O O Si Si Si O O O Si O O O Si O Si O O O Si O O O O O O O O Si Si Si Si O Si O O O O Si O O Si O Si O Si O O O Si Si Hf O O Hf Hf O O O O Hf O O O O O Hf O Hf O O O O Hf O O Hf O Hf O Hf O O O O O O Hf O O O O Hf Hf Hf O Hf O O Hf O O O Hf O Hf O O O Hf Hf O O Hf O Hf O O O Hf O Hf O Sr O Li O Li Sr O Sr O O Sr Sr Sr O O", "tags": "001010101101101100101000000111100101010101101000101000101111001110101011212122221212212111121121211212122211222212112122112122122122112111121211111111111111111", "positions_angstrom": [[5.346, 7.885, 5.671], [6.791, 5.822, 6.072], [7.609, 0.708, 12.964], [0.037, 2.566, 6.887], [7.109, 3.358, 13.129], [3.437, 4.273, 8.306], [8.432, 4.975, 10.567], [1.665, 0.792, 5.919], [3.728, 9.021, 11.389], [7.359, 2.083, 10.673], [1.586, 2.216, 6.681], [4.779, 3.73, 14.451], [0.612, 9.255, 10.547], [2.336, 8.826, 7.417], [7.614, 0.735, 9.758], [1.709, 3.447, 10.064], [7.77, 0.373, 6.52], [4.191, 5.452, 6.047], [6.935, 3.166, 15.893], [1.474, 7.513, 7.894], [5.279, 1.672, 12.287], [8.383, 5.905, 6.341], [7.542, 0.557, 8.115], [5.347, 9.317, 7.867], [9.937, 8.491, 6.131], [5.214, 8.133, 8.982], [2.143, 9.734, 6.056], [0.424, 3.995, 12.238], [6.439, 7.807, 10.025], [3.935, 8.53, 9.847], [10.305, 0.017, 11.166], [5.153, 6.782, 8.067], [8.458, 3.424, 8.206], [2.691, 2.434, 12.282], [2.932, 2.97, 9.121], [3.358, 0.086, 11.441], [5.375, 6.476, 6.47], [7.764, 8.68, 12.201], [8.534, 5.994, 7.966], [2.47, 8.135, 11.868], [9.028, 3.075, 6.708], [8.457, 9.216, 14.729], [0.283, 6.705, 11.656], [8.937, 9.77, 6.22], [9.836, 5.774, 13.877], [9.098, 7.178, 5.594], [3.725, 9.862, 5.615], [1.899, 6.135, 7.114], [9.066, 0.166, 10.142], [8.52, 4.809, 9.076], [6.501, 8.908, 11.243], [2.922, 4.879, 6.875], [5.168, 9.394, 6.239], [10.449, 7.977, 7.585], [8.409, 9.821, 13.293], [0.84, 8.941, 5.352], [6.463, 10.273, 10.385], [0.52, 1.454, 11.259], [9.924, 10.05, 12.675], [1.288, 2.864, 11.532], [6.382, 10.398, 5.806], [2.355, 1.893, 8.067], [1.198, 7.774, 10.891], [4.061, 2.258, 10.024], [6.873, 2.003, 12.294], [8.192, 1.866, 6.012], [3.891, 1.62, 11.526], [2.261, 3.598, 6.083], [1.614, 7.158, 9.448], [8.988, 4.465, 5.856], [0.578, 5.533, 12.887], [6.343, 3.965, 14.625], [5.224, 1.753, 23.057], [10.593, 3.493, 19.526], [3.935, 3.506, 23.427], [4.004, 9.231, 16.119], [2.558, 3.505, 21.957], [1.436, 8.755, 21.661], [9.216, 5.248, 21.466], [9.21, 8.75, 21.466], [6.762, 5.527, 14.636], [5.22, 8.753, 23.058], [1.981, 5.779, 13.516], [6.689, 5.254, 21.659], [6.374, 7.003, 23.478], [8.027, 3.645, 19.766], [3.962, 8.753, 21.474], [7.014, 3.607, 17.882], [5.569, 5.216, 17.979], [1.533, 3.506, 17.899], [8.03, 1.821, 17.946], [9.18, 7.002, 23.419], [8.074, -0.03, 19.844], [3.72, 8.039, 14.672], [2.557, 7.006, 21.959], [8.09, 8.367, 17.715], [3.929, 0.003, 23.429], [4.213, 8.797, 19.367], [2.773, 6.999, 19.8], [5.226, 5.253, 23.055], [10.5, 7.034, 19.492], [7.809, 3.504, 21.952], [5.224, 0.022, 19.1], [11.621, 7.006, 23.482], [6.376, 3.504, 23.48], [3.932, 7.006, 23.43], [5.55, 2.733, 18.897], [2.935, 3.557, 19.715], [10.469, 8.753, 23.05], [3.966, 5.257, 21.474], [1.438, 1.755, 21.661], [6.685, 8.755, 21.662], [1.862, 3.688, 15.969], [10.471, 1.754, 23.051], [6.692, 6.956, 18.319], [1.46, -0.005, 17.954], [6.372, 0.004, 23.482], [3.994, 1.652, 19.365], [9.179, 0.006, 23.415], [11.619, 0.004, 23.479], [1.426, 7.026, 18.019], [2.847, 8.719, 17.862], [9.182, 3.506, 23.428], [8.001, 6.981, 19.872], [7.802, 0.005, 21.95], [9.212, 1.762, 21.467], [9.346, 8.808, 19.31], [1.441, 5.256, 21.666], [11.623, 3.502, 23.481], [2.723, -0.045, 19.771], [2.555, 0.005, 21.957], [10.47, 5.252, 23.053], [10.569, -0.001, 19.511], [10.739, 8.824, 17.683], [7.805, 7.005, 21.949], [5.298, 7.087, 19.75], [4.048, 5.377, 19.357], [5.37, 8.313, 17.432], [2.835, 5.422, 17.796], [3.964, 1.751, 21.475], [9.469, 5.227, 19.352], [6.686, 1.755, 21.661], [9.5, 1.736, 19.312], [10.861, 1.734, 17.693], [3.34, 1.945, 15.256], [5.084, 0.23, 15.59], [6.699, 1.156, 19.446], [2.182, -0.262, 15.894], [0.816, 5.109, 15.518], [7.816, 5.968, 12.674], [11.686, 6.926, 16.016], [1.411, 8.468, 14.351], [8.105, 5.425, 17.74], [10.748, 5.219, 17.703], [9.148, 6.944, 16.027], [3.588, 5.661, 15.353], [7.154, -0.078, 16.704], [2.894, 1.727, 17.728], [5.149, 8.766, 12.117]]}, "run_times": ["melt and quench of 2 cells with the learned potential PET-MAD, 64 runs (159 atoms): 2,457 to 6,247 s each on 4 vCPUs (AMD EPYC, Intel Xeon).", "r²SCAN relaxation, 128 runs (159 atoms): 148 to 805 s each on 16 vCPUs (AMD EPYC, Intel Xeon).", "HSE06 single point, 4 runs (159 atoms): 485 to 818 s each on 16 vCPUs (AMD EPYC, Intel Xeon)."]}